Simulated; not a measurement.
{"formula": "HfRhAuZn", "space_group": "I-4m2", "property": "orbital make-up of the electronic states", "method": {"name": "r²SCAN, with Löwdin's projections of the states", "program": "our DFT code", "known_error": "In our tests on 61 crystals, our DFT code and VASP agreed within 0.05 eV on a centre and 1 point on a share nine times in ten, but another choice of orbitals often changes a share by 10 to 60% of itself, and typically moves a centre by 0.1 eV, or by 0.3 for an early metal's d and 0.7 for a metal's p."}, "notes": ["Our DFT code projects the states on free atoms' orbitals, made orthogonal by Löwdin's method, and our own script averages over energy, so counts and shares are approximate.", "A shell's centre is the mean energy of the middle 80% of its filled states, over all its element's atoms, and its marks are the means around their 10% and 90% points. Its count includes its share of the bonds, so a formally empty shell has one too.", "In our tests against measurement (in arXiv:1505.05245 and arXiv:2007.11150), r²SCAN put the d states of Zn and Cd 1.6 to 3.2 eV too high.", "Energies are from the Fermi level, and states are counted down to −12 eV, or −17 for Hf 5d and Zn 3d. A shell may have gaps between its marks, so its centre is a mean and needn't be a level. Weight in a distant band can pull a mark far out, and the centre too.", "Densities of states are of both spins, and are converged to about 5%, except beside narrow peaks and in dips. Those at the Fermi level are averaged over about 0.1 eV, so beside a steep edge they take in its tail.", "The rest of the states lies in shells that aren't named, such as most elements' outer s, or in no orbital, as between the atoms. Most metals' empty p shells aren't projected on, so their neighbours' counts and shares take in part of that weight.", "These states are calculated without spin–orbit coupling, which would split Au 5d and Hf 5d."], "structure": {"cell": {"a": 4.053, "c": 7.811}, "sites": [["Hf", "2a", 0, 0, 0], ["Rh", "2c", 0, 0.5, 0.25], ["Au", "2d", 0, 0.5, 0.75], ["Zn", "2b", 0, 0, 0.5]], "relaxed_in": "r²SCAN", "starting_structure": "a calculated one from the Alexandria database"}, "values": {"filled_shells": {"Hf 5d": {"electrons_per_atom": 3.3, "centre_eV": -3.44, "lower_mark_eV": -7.2, "upper_mark_eV": -0.9}, "Rh 4d": {"electrons_per_atom": 8.5, "centre_eV": -3.03, "lower_mark_eV": -5.4, "upper_mark_eV": -1.9}, "Au 5d": {"electrons_per_atom": 9.5, "centre_eV": -6.17, "lower_mark_eV": -7.4, "upper_mark_eV": -4.3}, "Zn 3d": {"electrons_per_atom": 9.9, "centre_eV": -8.05, "lower_mark_eV": -8.3, "upper_mark_eV": -7.2}}, "states_at_the_fermi_level_per_eV_per_atom": 0.12, "mean_states_per_eV_per_atom_in_ranges_from_the_fermi_level": {"−1.5 to 0 eV": 0.3, "−0.3 to 0 eV": 0.085, "0 to 0.3 eV": 0.79, "0 to 1.5 eV": 0.59}, "shares_at_the_fermi_level_percent": {"Hf 5d": 33, "Rh 4d": 24, "Au 5d": 6, "the rest": 37}, "states_at_the_fermi_level_per_eV_per_atom_of_its_element": {"Hf 5d": 0.16, "Rh 4d": 0.12, "Au 5d": 0.028, "Zn 3d": 0.002}}, "ground_state": {"method": "r²SCAN", "program": "our DFT code", "energy_above_hull_meV_per_atom": 75, "magnetic_order": "none"}, "notes_on_the_results": {"notes": ["Within 1.5 eV of the Fermi level the density of states, per eV and atom and averaged over about 0.1 eV, is highest (1.35) at +0.30 eV. It stays above half of that from +0.12 to +0.53 eV. Within 1.5 eV of the Fermi level it is lowest (0.072) at −0.10 eV.", "The remaining notes are on the crystal's structure and ground state.", "Spin–orbit coupling takes the ground state's density of states at the Fermi level from 0.12 to 0.07 per eV per atom."]}, "run_times": {"this_property": ["Our DFT code, r²SCAN single point with density of states (4 atoms, 10×10×10 k-mesh, 18×18×18 k-mesh for the density of states): 73 s on 4 vCPUs (Intel Xeon)."]}}